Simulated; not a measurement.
{"formula": "CaICl2", "space_group": "P-1", "property": "relaxed structure and formation energy", "method": {"name": "r²SCAN+rVV10", "program": "dft", "known_error": "On layered crystals in our tests, it missed measured formation enthalpies by 0.08 eV per atom and volumes by 1.9% on average. Its competing phases and elements may have used any of our builds. Put on one zero, their energies agreed within 0.13 meV per atom in nine of ten, but about one magnetic run in fifty ended in another state."}, "notes": ["DFT took every step of the relaxation. No distortion of lower symmetry was looked for, except any that an order of spins or orbitals brings, so the crystal may be unstable against one.", "The values with spin–orbit coupling rest on a further run, with no atom moved. All the others leave it out.", "The hull is built from a list of measured and predicted phases of these elements, in the same method. Most of those were relaxed by a learned potential and then loosely by DFT, which in a few left the potential's cell as it was.", "A label such as Cl1 counts that element's sites, in the structure's order.", "The formation energy is relative to fcc Ca, solid I₂ and Cl₂ molecules.", "Our list of phases has no other structure of this formula, so none was compared.", "The gap of a halide in r²SCAN+rVV10 is typically 25 to 35% too narrow, by our tests.", "With spin–orbit coupling a gap in r²SCAN+rVV10 is usually too narrow, so it needn't be nearer the real one than the gap without."], "caution": "Some of these results are doubtful; see the notes after them.", "structure": {"cell": {"a": 4.137, "b": 6.96, "c": 9.639, "alpha": 82.93, "beta": 84.15, "gamma": 90.2}, "sites": [["Ca", "2i", 0.2494, 0.2515, -0.0068], ["I", "2i", 0.1052, 0.824, 0.4776], ["Cl", "2i", 0.2163, 0.5526, 0.151], ["Cl", "2i", 0.2875, 0.9317, 0.8571]], "relaxed_in": "r²SCAN+rVV10", "before_relaxation": {"source": "a calculated one from the Alexandria database", "space_group": "P-1", "cell": {"a": 4.204, "b": 7.092, "c": 11.395, "alpha": 79.52, "beta": 89.17, "gamma": 89.94}, "sites": [["Ca", "2i", 0.2497, 0.2494, 0.001], ["I", "2i", 0.1097, 0.8206, 0.5067], ["Cl", "2i", 0.2456, 0.5498, 0.1243], ["Cl", "2i", 0.255, 0.9521, 0.8754]]}}, "values": {"formation_energy_eV_per_atom": -2.021, "energy_above_hull_meV_per_atom": 85, "cohesive_energy_eV_per_atom": 3.59, "band_gap_eV": 1.24, "gap_is_direct": true, "least_direct_gap_eV": 1.24, "density_g_per_cm3": 2.88, "volume_Å3_per_atom": 34.24, "magnetic_order": "none", "formation_energy_with_spin_orbit_eV_per_atom": -2.021, "band_gap_with_spin_orbit_eV": 1.13, "least_direct_gap_with_spin_orbit_eV": 1.14, "dimensions_of_bonding": 2, "is_polar": false, "nearest_neighbours_Å": {"I–I": 2.67, "Ca–Cl": 2.72}, "neighbours": {"Ca": "6 Cl at 2.72 to 2.76 Å [CaCl₆ octahedron, angles 82 to 99°]", "I": "1 I at 2.67 Å", "Cl1": "3 Ca (1 at 2.73, 1 at 2.75 and 1 at 2.76 Å)", "Cl2": "3 Ca (1 at 2.72 and 2 at 2.74 Å)"}, "lowest_mixture_of_other_formulas": [{"formula": "CaCl2", "space_group": "Pbca", "share_of_atoms": 0.75, "formation_energy_eV_per_atom": -2.808, "structure_is_by_analogy": true}, {"formula": "I2", "share_of_atoms": 0.25}], "energy_above_that_mixture_meV_per_atom": 85, "lower_form_from_a_second_start": {"space_group": "P-1", "cell": {"a": 4.163, "b": 7.234, "c": 8.752, "alpha": 93.94, "beta": 94.55, "gamma": 91.94}, "sites": [["Ca", "2i", 0.2289, 0.2442, -0.0498], ["I", "2i", 0.0971, 0.8426, 0.4284], ["Cl", "2i", 0.2882, 0.5496, 0.1674], ["Cl", "2i", 0.2429, 0.868, 0.8738]]}}, "notes_on_the_results": {"notes": ["Through its 6 Cl, Ca shares edges with 6 Ca. That count leaves out I.", "The strongest bonds, judged by their lengths, form layers and separate I₂ groups, and the shortest contact between those is I–Cl at 3.86 Å.", "Started from a learned potential's guess instead, DFT relaxes the crystal into another form, with space group P-1 and 32.74 Å³ per atom, which is 6 meV per atom lower, and which the energy above the hull doesn't count.", "Neighbours in that form: Ca has 6 Cl at 2.73 to 2.83 Å and 1 I at 3.49 Å. I has 1 I at 2.70 Å and 1 Ca at 3.49 Å. Cl1 has 3 Ca (1 at 2.77, 1 at 2.80 and 1 at 2.83 Å). Cl2 has 3 Ca (1 at 2.73 and 2 at 2.76 Å).", "The other values and the later notes are of the crystal, and not of that form.", "The CaCl₂ in the mixture lies 10 meV per atom below a measured form, which is in space group Pnnm (COD 1011280).", "No moments survive from a start with parallel spins.", "The band gap is direct, at the zone-boundary point k = (0, 0.5, 0). The valence bands are as high at the zone-boundary point k = (0, 0.5, 0.5), to within 0.01 eV. Here k is in the reciprocal axes of the conventional cell."]}, "run_times": {"relaxation_and_ground_state": ["The learned potential PET-MAD, first guess at the structure, which DFT may not use (8 atoms): 20 s on 4 vCPUs (AMD EPYC).", "r²SCAN+rVV10 single point, 3 runs (8 atoms): from 8 s (24 k-points) to 31 s (30 k-points, spin-polarised) on 4 vCPUs (Intel Xeon), summing to 61 s.", "r²SCAN+rVV10 single point (8 atoms, 150 k-points): 11 s on 16 vCPUs (Intel Xeon).", "r²SCAN+rVV10 relaxation, 6 runs (8 atoms): from 4 s (40 k-points, 2 steps) to 15 s (144 k-points, 2 steps) on 16 vCPUs, summing to 53 s.", "r²SCAN+rVV10 single point with band energies (8 atoms, 36 k-points, bands at 147 k-points): 10 s on 16 vCPUs (Intel Xeon).", "r²SCAN+rVV10 single point with band energies (8 atoms, 36 k-points, bands at 45 k-points): 13 s on 4 vCPUs (Intel Xeon).", "r²SCAN+rVV10+SOC single point with band energies, 2 runs (8 atoms, 24 k-points): 12 s (bands at 14 k-points) and 26 s (with a search for the band edges over many further k-points) on 16 vCPUs (Intel Xeon).", "Together these used 36 vCPU-minutes."]}}